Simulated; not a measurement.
{"formula": "GeAs2", "space_group": "Pbam", "property": "band gap under pressure", "method": {"name": "r²SCAN+rVV10, from cells of slightly less and more volume with the shape and atoms relaxed, at 0 K", "program": "dft", "known_error": "In our tests of r²SCAN on nine mostly stiff crystals without moments, the gap's dE/d ln V was on average 1.0 eV from the measured one and its dE/dP 7 meV per GPa, though a soft crystal's error per GPa can be many times that."}, "notes": ["Its molecules, chains or layers are only weakly bound to one another, so the modulus, and any slope per GPa, is rough."], "caution": "The crystal's structure or ground state is in some doubt; see the notes after the results.", "values": {"gap_slope_with_pressure_meV_per_GPa": -114, "gap_slope_with_log_volume_eV": 2.51, "least_direct_gap_slope_with_log_volume_eV": 1.77, "hydrostatic_bulk_modulus_GPa": 21.9}, "structure": {"cell": {"a": 10.318, "b": 14.992, "c": 3.724}, "sites": [["Ge", "4g", 0.0835, 0.141, 0], ["Ge", "4h", 0.1993, 0.7672, 0.5], ["As", "4g", 0.1528, 0.2957, 0], ["As", "4g", 0.226, 0.5423, 0], ["As", "4h", 0.0576, 0.8985, 0.5], ["As", "4h", 0.1029, 0.6132, 0.5]], "relaxed_in": "r²SCAN+rVV10", "starting_structure": "a calculated one from the Materials Project"}, "ground_state": {"method": "r²SCAN+rVV10", "program": "dft", "energy_above_hull_meV_per_atom": 0, "band_gap_eV": 0.94, "magnetic_order": "none"}, "notes_on_the_results": {"notes": ["With 2% less and more volume (steps of 0.02 in ln V), and the shape and atoms relaxed, the pressure changes by +0.48 and −0.40 GPa, which is a bulk modulus of 21.9 GPa. Each 1% of volume changes a by 0.57%, b by 0.40% and c by 0.03%.", "The r²SCAN+rVV10 gap changes by −46 meV when squeezed and by +54 meV when stretched, so dE/d ln V is 2.51 eV and dE/dP is −114.4 meV per GPa.", "The least direct gap changes by −35 meV when squeezed and by +36 meV when stretched, so its dE/d ln V is 1.77 eV and its dE/dP is −80.9 meV per GPa.", "The remaining notes are on the crystal's structure and ground state.", "At its size, the gap in r²SCAN+rVV10 is typically 20 to 40% too narrow, by our tests, and can be under half the real one."]}, "run_times": {"this_property": ["r²SCAN+rVV10 relaxation in a fixed cell, 6 runs (24 atoms, 72 k-points): from 36 s (3 steps) to 60 s (6 steps) on 16 vCPUs (AMD EPYC), summing to 4.8 min.", "r²SCAN+rVV10 single point with band energies, 3 runs (24 atoms, bands at 29 k-points): from 16 s to 20 s (both of those: 20 k-points) on 16 vCPUs (AMD EPYC), summing to 54 s.", "Together these used 91 vCPU-minutes."]}}